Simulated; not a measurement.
{"formula": "InSiTe", "space_group": "R-3m", "property": "point defect", "of": {"defect": "In vacancy"}, "method": {"name": "r²SCAN+rVV10 supercell at one k-point, searched from several starting structures in PBEsol, corrected for its size, and set against HSE06's band edges", "program": "VASP 6.6.1, with our DFT code for the band edges and the permittivity, and pydefect 0.10.1 for the correction"}, "notes": ["Charges from +3 to −1 were calculated, in a supercell of 48 atoms whose images lie 10.9 Å apart. There, at one mean-value k-point, away from Γ, VASP relaxed 17 defect structures with PBEsol, and then, with r²SCAN+rVV10, the best at each charge that the defect held. A relaxation stops, often at its first step in the second functional, once it is predicted to gain under 4 meV more in the first or 8 meV in the second, and that gain is counted. One that runs out of steps may have up to 50 meV left. The size correction (after Kumagai and Oba) uses a static permittivity of 9.0 to 12.2 by axis.", "Only the nearest neighbours are listed, so longer bonds may be left out.", "The remaining notes are on the crystal's structure and ground state.", "Without spin–orbit coupling, a narrow gap in r²SCAN+rVV10 of a compound of Sb, Te, Hg or Tl can be too wide as well as too narrow.", "With spin–orbit coupling a gap in r²SCAN+rVV10 is usually too narrow, so it needn't be nearer the real one than the gap without."], "caution": "Some of these results are doubtful; see the notes after them.", "structure": {"cell": {"a": 4.104, "c": 36.788}, "sites": [["In", "6c", 0, 0, 0.2463], ["Si", "6c", 0, 0, 0.1761], ["Te", "6c", 0, 0, 0.3799]], "relaxed_in": "r²SCAN+rVV10", "starting_structure": "a guess, made by putting other elements into a structure that a learned potential had relaxed, and scaling its cell"}, "values": {"host_band_gap_eV": 0.9, "stable_charges": [0, -1], "transition_levels": [{"charges": "0/-1", "above_valence_band_eV": 0.17, "below_conduction_band_eV": 0.74}], "formation_energy_with_fermi_level_at_valence_band_top_eV": {"+2": 2.47, "+1": 1.85, "0": 1.61, "-1": 1.78}, "formation_energy_with_fermi_level_in_mid_gap_eV": 1.33, "growth_for_these_energies": {"favours_the_defect": "most", "chemical_potentials_from_elements_at_0_K_eV": {"In": -0.52}, "in_equilibrium_with": ["the phases into which the crystal would decompose, in its place", "solid InTe (structure by analogy)", "solid In₇Te₁₀ from the Materials Project"]}, "opposite_growth": {"chemical_potentials_from_elements_at_0_K_eV": {"In": -0.01}, "in_equilibrium_with": ["the phases into which the crystal would decompose, in its place", "solid InTe (structure by analogy)", "solid In₄Te₃ from the Materials Project"], "adds_to_formation_energy_eV": 0.51}, "unpaired_electrons": {"0": 1, "-1": 0}, "capture_of_a_carrier": {"charge_before": 0, "captures": "electron", "zero_phonon_line_eV": 0.74, "relaxation_energy_eV": 0.14, "mean_phonon_energy_meV": 19, "huang_rhys_factor": 7.1, "classical_barrier_to_nonradiative_capture_eV": 0.67, "emission_peak_if_radiative_eV": 0.6, "emission_width_at_300_K_eV": 0.2}}, "ground_state": {"method": "r²SCAN+rVV10", "program": "our DFT code", "energy_above_hull_meV_per_atom": 100, "magnetic_order": "none"}, "notes_on_the_results": {"notes": ["Aligned by the mean electrostatic potential, HSE06's valence-band top lies 0.18 eV below r²SCAN+rVV10's, and its conduction-band bottom 0.12 eV above r²SCAN+rVV10's, whose gap is 0.60 eV with the supercell's settings. These values leave out spin–orbit coupling, which narrows the ground state's gap by 0.11 eV. Unless it is said below, a deep level stays put while those edges move, so its depth changes by that edge's shift.", "No positive state was found to be stable in the gap (though the crossing (+1/0) lies only 0.24 eV inside the valence band).", "At a charge of 0, with one unpaired electron and 47% of the atoms' spin on one Te, one Te atom nearby moves 1.9 Å towards the site, and then has 1 Si at 2.67 Å and 2 In at 2.90 to 2.97 Å. At a charge of −1, one Te atom nearby moves 1.9 Å towards the site, and then has 1 Si at 2.66 Å and 2 In at 2.89 Å.", "These energies put the crystal 100 meV per atom above its competing phases of other formulas, so it is taken as level with them, which narrows the chemical potentials' range or fixes them.", "At a charge of 0 the defect can capture an electron from the conduction-band bottom, which frees 0.74 eV. The atoms then move, by 2.6 amu^½ Å in mass-weighted distance, and give 0.14 eV to phonons, so the emission peaks at 0.60 eV. Of that relaxation, 0.03 eV is the correction for the cell's size, mostly for the ions' polarisation beyond it. The motion and its forces are only those within the cell. By the forces that set off that motion, the phonons' mean energy is 19 meV, and so the Huang–Rhys factor is 7.1. That makes the band 0.12 eV wide at half its height in the cold, and 0.20 eV at 300 K. The two states' parabolas cross 0.67 eV up, which is the classical barrier to capture without light. Any error in HSE06's gap passes into these energies. Stiff modes rule the phonons' mean energy, so the Huang–Rhys factor is a lower bound. In our tests in GaN, this method's emission peaks were 0.15 to 0.9 eV too low.", "With the Fermi level at the valence-band top, the formation energy is 3.42 eV at a charge of +3. By these runs that charge is never stable, and in a larger cell the defect may not keep it.", "No growth is in equilibrium with so unstable a crystal. Its own atoms' chemical potentials are on average 0.10 eV higher than those that are used, and one element's may be many times that, which would shift the formation energies, but not the levels.", "The remaining notes are on the crystal's structure and ground state.", "The crystal's relaxation moved far from the starting structure."], "on_the_method": {"known_error": "This sort of defect wasn't checked systematically, but donors' levels deeper than 0.1 eV were 0.4 eV from measured ones on average, and anion vacancies' 0.6 eV; formation energies were 0.5 eV off for Schottky and Frenkel pairs, nearly all in halides, and a like calculation of neutral oxygen vacancies was 0.8 eV off."}}, "run_times": {"this_property": ["Our DFT code, r²SCAN single point, 2 runs (6 atoms): 5 s (256 k-points) and 7 s (64 k-points) on 4 vCPUs (AMD EPYC).", "Our DFT code, r²SCAN single point with band energies, 2 runs (6 atoms, 128 k-points): 5 s (bands at 3 k-points) and 8 s (bands at 89 k-points) on 4 vCPUs (AMD EPYC).", "Our DFT code, HSE06 single point with band energies (6 atoms, 100 k-points, bands at 1 k-point): 41 s on 16 vCPUs (AMD EPYC).", "Our DFT code, r²SCAN single point with band energies (6 atoms, 98 k-points, bands at 4 k-points): 6 s on 4 vCPUs (AMD EPYC).", "Our DFT code, r²SCAN DFPT Γ-point phonons, permittivity and Born charges with their ground state (6 atoms, 256 k-points, further k-points of its own for the field's response): 70 s on 16 vCPUs (AMD EPYC).", "pydefect, finite-size charge corrections, 20 runs: 2 to 4 s each on 4 vCPUs, summing to 55 s.", "Its runs, timed or not, include those on the perfect crystal, and any on an element, but not those behind its hull of competing phases."]}}